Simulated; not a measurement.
{"formula": "Mg2Ag2Al", "space_group": "C2/c", "property": "optical response and colour of a metal", "method": {"name": "r²SCAN", "program": "our DFT code", "known_error": "In our tests on 21 metals, its reflectance near 633 nm missed the measured one by 4 percentage points in the median, but by 19 to 28 in copper, TiN and AuAl₂, and in an earlier test by 38 in VN."}, "notes": ["The spectrum is that of independent particles, without local fields or spin–orbit coupling. The free electrons' damping isn't calculated, but taken as 0.1 eV. The transitions between bands are smeared by 0.1 eV, and their lifetimes, which would smooth peaks and dips, are left out.", "A reflectance is a flat surface's at normal incidence, and the colour is that of its mirror reflection in daylight. They and ε are means over polarisations. The film is free-standing and has that mean ε, and the sunlight is AM1.5G. The sphere is far smaller than the wavelength, and a value for a range is a mean over photon energy.", "r²SCAN puts the filled d bands of Ag too high, so any transitions from them begin too low, in a true metal by some tenths of an eV.", "The lowest plasmon is taken as the first energy at which ε₁ rises through zero with an ε₂ under 2, or under 5 if that zero is sharp. The strongest peak of energy loss can lie far higher. Over 8 eV ε₁ often grazes zero, so the plasmon can be many eV wide, and another zero could have counted. Its energy hasn't been tested against measurement."], "structure": {"cell": {"a": 9.894, "b": 5.141, "c": 7.506, "beta": 109.7}, "sites": [["Mg", "8f", 0.1839, 0.1515, 0.1476], ["Ag", "8f", 0.1049, 0.3335, 0.4602], ["Al", "4e", 0, 0.7697, 0.25]], "relaxed_in": "r²SCAN", "starting_structure": "a calculated one from the Alexandria database"}, "values": {"unscreened_plasma_energy_of_free_electrons_eV": 6.43, "least_unscreened_plasma_energy_over_polarisations_eV": 5.88, "polarisation_of_plasmon_and_onset": "in the direction in which the crystal conducts best", "lowest_plasmon_eV": 11.57, "interband_onset_eV": null, "reflectance_percent": {"450 nm": 76, "550 nm": 68, "633 nm": 66, "650 nm": 65}, "permittivity_at_633_nm": {"ε1": -8.5, "ε2": 31}, "interband_ε2": {"0.5 eV": 46, "0.75 eV": 27, "1 eV": 25, "1.25 eV": 24, "1.5 eV": 25, "2 eV": 29, "3 eV": 10, "5 eV": 2.1}, "plasmonic_quality_−ε1/ε2_at_633_nm": 0.28, "colour_CIELAB": {"L*": 86, "a*": 0, "b*": -6, "C*": 6}, "sunlight_absorbed_by_an_opaque_piece_percent": 29, "daylight_through_a_10_nm_film_percent": 14, "width_of_hyperbolic_range_eV": 0.0, "absorption_of_a_small_sphere_in_water_um2_per_um3": {"400 to 700 nm": 9.1, "700 to 1350 nm": 4.6}, "mean_interband_ε2_from_800_to_2500_nm": 27}, "ground_state": {"method": "r²SCAN", "program": "our DFT code", "energy_above_hull_meV_per_atom": 46, "magnetic_order": "none"}, "repeats": [{"of": "a metal's optical spectrum", "report": ["Where the record gives no value, any figure that this repeat has for it isn't a value either.", "Optical spectrum by independent particles, in VASP with r²SCAN, on the structure that r²SCAN relaxed in our DFT code, without local fields or spin–orbit coupling. It takes from our DFT code what the highest bands add to ε₁. The free electrons' damping isn't calculated, but taken as 0.1 eV. VASP smears the transitions by 0.25 eV, against 0.1 in our DFT code, so more of the lowest ones' absorption can show at 0.5 eV. VASP's usual k-meshes left some of the spectrum's values unsettled, so they are all from a denser run.", "The free electrons' plasma energy is 6.25 eV (6.5 along c, 6.4 along b and 5.8 perpendicular to the bc plane). The plasmon is given for light polarised in the direction in which the crystal conducts best. With the other transitions, the lowest plasmon lies at 11.35 eV, where that polarisation's ε₁ rises through zero and ε₂, with the free electrons' part, is 0.99.", "The transitions between bands give a mean ε₂ of 57 at 0.5 eV, 25 at 1 eV, 29 at 2 eV, 11 at 3 eV and 2.2 at 5 eV. For light polarised in the direction in which the crystal conducts best, their ε₂ is already over 1 at 0.3 eV, the lowest energy that is looked at, so no onset is given. A clear window, in which it stays under 1 just above the plasmon, is looked for only where the plasmon lies under 5 eV.", "At 633 nm (1.96 eV) the mean ε is −7.8 + 29i, so that −ε₁/ε₂ is 0.27, and a flat surface reflects 65%, as a mean over polarisations. With the polarisation, the reflectance runs from 61 to 71%, a contrast of 9 points by the unrounded values.", "It reflects 75% at 450 nm, 68% at 550 nm and 65% at 650 nm. In daylight that is a lightness L* of 86, with a* = 0 (red is positive and green negative) and b* = −5 (yellow is positive and blue negative), for a chroma of 5.", "An opaque piece absorbs 29% of sunlight (AM1.5G), and a free film 10 nm thick, with its ε averaged over directions, would pass 14% of daylight.", "A sphere of it in water, far smaller than the wavelength, has a cross-section for absorption, in μm² for each μm³, of 9.3 from 400 to 700 nm and 4.5 from 700 to 1350 nm, as means over photon energy. It has no strong, clear peak between 0.5 and 5 eV, but rises to 240 by 5 eV. The sphere's plasmon needs ε₁ near −3.5 and a small ε₂.", "From 800 to 2500 nm the transitions between bands give a mean ε₂ of 30. Within that range their ε₂ is 57 at 0.5 eV, 32 at 0.75 eV, 25 at 1 eV, 25 at 1.25 eV and 27 at 1.5 eV.", "From 1.25 eV to 1.85 eV, ε₁ is negative for one polarisation and positive for another. But to count as hyperbolic it has to be larger in size than ε₂ in both, and no such range is 0.05 eV wide. Within that stretch it comes nearest at 1.48 eV, where ε is −19 + 28i along b and 5.0 + 30i at 3° from a.", "These values are from the mean of the spectra on several k-meshes, whose plasma energies are 6.1, 6.2 and 6.4 eV."]}], "notes_on_the_results": {"notes": ["The free electrons' plasma energy is 6.43 eV (6.8 along b, 6.6 at 4° from c and 5.9 nearly perpendicular to the bc plane). The plasmon is given for light polarised in the direction in which the crystal conducts best. With the transitions between bands, the lowest plasmon lies at 11.57 eV, where that polarisation's ε₁ rises through zero and ε₂, with the free electrons' part, is 0.91.", "Up to 8 eV, the mean ε₂ of the transitions between bands has a local peak of 30 at 1.9 eV. For light polarised in the direction in which the crystal conducts best, the ε₂ of the transitions between bands is already over 1 at 0.3 eV, the lowest energy that is looked at, so no onset is given. A clear window, in which it stays under 1 just above the plasmon, is looked for only where the plasmon lies under 5 eV.", "At 633 nm, by axis, ε is −17 + 25i along b, −6.7 + 36i at 24° from a and −2.1 + 30i at 44° from c. Depending on the polarisation, the reflectance runs from 61 to 72%, a contrast of 10 points by the unrounded values.", "The absorption of a small sphere of it in water has no strong, clear peak between 0.5 and 5 eV, but rises to 244 μm² per μm³ by 5 eV. The sphere's plasmon needs ε₁ near −3.5 and a small ε₂.", "From 1.31 eV to 1.88 eV, ε₁ is negative for one polarisation and positive for another. But to count as hyperbolic it has to be larger in size than ε₂ in both, and no such range is 0.05 eV wide. Within that stretch it comes nearest at 1.52 eV, where ε is −17 + 27i along b and 8.7 + 28i at 4° from a."]}, "run_times": {"this_property": ["Our DFT code, r²SCAN single point with independent-particle optics (10 atoms, 405 k-points, 115 bands, k·p interpolation between the k-points): 26 s on 16 vCPUs (AMD EPYC)."]}}